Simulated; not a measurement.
{"formula": "FeSi", "space_group": "P2_13", "property": "the optical frequencies, with the atoms that move in each", "method": {"name": "lattice dynamics at Γ, starting from the crystal as relaxed in B3LYP", "program": "Our DFT code for the ground state", "in_general": "The harmonic frequencies at the zone centre of the primitive cell are calculated in the ground state's own method and magnetic order, for a metal or an insulator. They leave out the longitudinal shift, anharmonicity and the rest of the zone, so they can't show that a crystal is stable. Against 15 or more crystals' measurements, r²SCAN's and HSE06's highest frequency was typically 2 or 3% off, more if soft. Our DFT code gives the force constants, or VASP the forces on displaced atoms, from which our own scripts take them. The scripts impose the crystal's symmetry and the acoustic sum rule, and find the modes."}, "values": {"lowest_optical_vibration_at_Γ_in_cm⁻¹": null, "highest_vibration_at_Γ_without_the_longitudinal_shift_in_cm⁻¹": null}, "structure": {"cell": {"a": 4.543}, "sites": [["Fe", "4a", 0.115, 0.115, 0.115], ["Si", "4a", 0.4056, 0.4056, 0.4056]], "relaxed_in": "B3LYP", "starting_structure": "a calculated one from the Materials Project"}, "notes_on_the_results": {"notes": ["Optical vibrations: no result. Its electrons found their state only from a start with a U, so the response's own runs could settle in another."]}}